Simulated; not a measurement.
{"material": "amorphous SiO₂/largely crystalline HfO₂ with an oxide layer of 75% Ti and 25% Pm", "family": "dipole layers between amorphous silica and largely crystalline hafnia", "design": {"dopant": "Ti", "codopant": "Pm", "share": 25}, "added_cations_1e14_per_cm2": {"Pm": 1.81, "Ti": 5.44}, "method": "Learned potentials made this structure. NEP89 quenched the two films, and PET-MAD relaxed them, and then, with every mass set to 25 u, melted the middle of the stack at 5000 K, held it at 3200 K for 4.5 ps, cooled it to 1400 K in 9 ps and then to 100 K, and relaxed it. r²SCAN in our DFT code at 500 eV (PAW, Γ point, dipole correction) then relaxed it for up to 12 steps, towards 0.12 eV/Å. Atoms tagged 0 stayed where the potentials put them, and those tagged 2 moved as one body. The undoped stacks' and crystalline oxides' values were calculated beforehand in our DFT code, with the same PAW files. A threshold shift is the vacuum step of a blank, which is the same stack with a layer of HfO₂, less this stack's. The learned potential is poor for open 4f shells, so it melted La in place of Pm, and only the DFT relaxation tells the two apart. There Pm is trivalent, with its 4f electrons held in the core, so their levels are left out of the gap.", "check_against_measurements": "This method missed its check: for six elements, differences between mean shifts were 0.32 V off, where 0.25 was allowed and predicting no change gives 0.44. That supports a large change's direction, and not its size. The other quantities are unchecked. No measured shift was compared for Pm. Measured with Ti alone, in other stacks: about +0.25 V for 1 nm of its oxide (Maeng et al., Applied Physics Letters 96, 082905, 2010).", "limits": "There is no silicon channel, gate metal or fixed charge, and the layer was put at the interface by hand. The potentials have no explicit long-range electrostatics. PET-MAD's energies favour large dipoles more than r²SCAN's do, so it probably exaggerates differences between layers. The slab's free faces can set its gap. The melt's height is fixed by an assumed volume for each oxide, which the added thickness mostly repeats.", "note": "This is one small glass. Its step scatters from glass to glass by 0.6 to 1.2 V, depending on the layer, so only the mean of many is a prediction. A state's shares are as our DFT code divides it among the atoms, and another division would give other shares.", "caution": "Some of these results are doubtful; see the notes after them.", "zero_of_the_shifts": "The blank only adds HfO₂ to HfO₂, which should shift nothing, yet its vacuum step lies 0.26 ± 0.05 V from that of the stack with no layer, for an unknown cause. So the zero of these shifts is unsure by about that much, and those from the blank were mostly more negative than the measured ones. This layer's mean shift is negative from the blank and positive from the stack with no layer, so the calculation doesn't show which way it moves a threshold.", "threshold_shift_of_all_cells_V": {"mean": -0.133, "standard_error": 0.073, "cells": 127, "mean_from_the_stack_with_no_layer": 0.135}, "r2SCAN": {"vacuum_step_hafnia_less_silica_eV": -1.528, "slab_gap_eV": 3.08, "highest_filled_state_shares": {"O": 0.95, "Si": 0.0, "Hf": 0.05, "Pm": 0.0, "Ti": 0.0}, "lowest_empty_state_shares": {"O": 0.23, "Si": 0.0, "Hf": 0.08, "Pm": 0.0, "Ti": 0.69}, "threshold_shift_V": -0.297, "largest_force_left_eV_per_angstrom": 0.117, "dopants": {"Pm": {"effective_coordination_number": 4.71, "oxygen_bond_angstrom": 2.354, "share_of_its_oxygens_on_Si": 0.45, "share_of_its_oxygens_on_Hf": 0.73}, "Ti": {"effective_coordination_number": 4.18, "oxygen_bond_angstrom": 1.85, "share_of_its_oxygens_on_Si": 0.25, "share_of_its_oxygens_on_Hf": 0.67}}, "Si_O_Si_bridges": 42, "oxygens_on_one_Si": 12, "O_O_bonds": 0}, "structure_from_the_learned_potentials": {"cell_angstrom": [10.5, 10.5, 29.0], "elements": "O Si O O O O O O Si Si O O O Si O O O Si O O Si O O O Si Si O Si Si Si Si O O O O O O Si Si O Si O Si O O O O O Si Si O O O Si O O O Si O O Si O Si O O Si Si O O O O O Hf O O O Hf O O O O O O O O O Hf O Hf O O O O O O O Hf O O O O O Hf O Hf O O O Hf O Hf Hf Hf O O O Hf O Hf Hf O O O Hf Hf O Hf O Hf O O Hf O O O Hf O Hf Hf Hf O Hf O O O O O Pm O Pm Ti Ti O O Ti Ti O O O Ti O O O O O O Ti", "tags": "11000011000111110101000110110001100010001001010111000100100101010110100021211122221122221212212211122111121222221212111121122122212211111212211111111111111111111111111", "positions_angstrom": [[1.235, 6.566, 11.02], [0.73, 1.224, 9.274], [7.84, 9.416, 5.675], [8.157, 5.403, 7.464], [1.144, 0.239, 5.922], [3.814, 4.537, 5.662], [7.514, 8.62, 13.103], [6.535, 1.073, 9.815], [5.002, 1.686, 6.197], [2.759, 5.348, 6.625], [5.724, 2.92, 5.451], [3.424, 1.706, 11.435], [4.301, 10.2, 9.794], [3.148, 0.166, 10.847], [7.286, 4.731, 11.285], [5.909, 6.408, 12.599], [7.448, 3.324, 8.973], [10.478, 7.532, 11.367], [1.737, 1.59, 8.044], [2.631, 4.253, 11.079], [8.158, 5.497, 5.837], [0.932, 2.723, 5.724], [3.029, 6.828, 6.043], [9.346, 4.927, 9.833], [7.074, 9.764, 12.032], [9.995, 9.21, 8.727], [6.703, 9.205, 10.53], [8.851, 5.054, 11.377], [6.322, 9.556, 6.241], [4.019, 7.942, 6.659], [8.679, 4.283, 8.515], [5.212, 5.77, 10.064], [9.949, 8.448, 10.146], [1.177, 5.092, 6.524], [6.14, 9.698, 7.859], [0.122, 8.522, 5.679], [8.421, 0.205, 12.166], [4.744, 5.787, 8.521], [5.435, 4.437, 5.906], [9.903, 0.354, 8.777], [5.8, 5.242, 11.502], [5.652, 0.36, 5.581], [0.051, 3.935, 6.302], [4.926, 3.986, 12.15], [9.838, 3.474, 7.696], [4.834, 3.163, 9.789], [8.956, 8.503, 7.715], [1.66, 0.226, 10.202], [2.092, 5.535, 11.964], [6.103, 2.442, 9.077], [4.578, 7.365, 8.096], [5.369, 8.294, 5.827], [9.338, 4.465, 5.348], [4.899, 10.068, 14.009], [8.583, 6.984, 5.437], [2.973, 9.179, 6.568], [0.212, 2.341, 10.278], [1.333, 9.26, 6.526], [5.412, 1.902, 7.743], [1.25, 5.023, 13.218], [9.041, 8.372, 6.093], [3.45, 0.289, 14.297], [1.845, 1.586, 6.424], [3.959, 6.138, 20.146], [5.596, 4.886, 7.468], [3.896, 3.228, 11.114], [5.898, 10.113, 9.429], [3.397, 1.702, 6.014], [0.273, 8.552, 12.615], [3.217, 5.222, 8.208], [0.969, 8.95, 8.082], [6.674, 5.241, 5.207], [6.402, 7.731, 23.366], [3.943, 4.3, 17.47], [10.358, 5.992, 23.74], [6.829, 4.685, 17.461], [10.44, 4.364, 19.7], [9.384, 1.507, 17.623], [2.3, 9.489, 23.787], [5.105, 9.48, 23.736], [2.618, 4.233, 21.963], [10.399, 4.244, 21.776], [3.968, 9.489, 20.071], [3.737, 2.224, 20.113], [2.3, 5.983, 23.781], [7.874, 0.734, 21.976], [6.4, 0.732, 23.363], [7.546, 9.485, 23.793], [9.235, 9.199, 13.846], [10.405, 0.736, 21.78], [9.31, 6.05, 20.167], [10.35, 2.496, 23.73], [2.624, 0.734, 21.972], [6.74, 6.924, 16.262], [5.155, 7.726, 21.778], [7.877, 7.738, 21.982], [0.613, 7.874, 16.384], [9.365, 2.566, 20.056], [10.483, 2.696, 14.73], [5.148, 4.23, 21.77], [2.294, 2.488, 23.782], [7.509, 9.668, 17.301], [10.048, 0.774, 19.458], [6.75, 1.991, 19.391], [10.238, 4.612, 14.447], [10.407, 7.75, 21.787], [4.679, 5.484, 15.144], [7.871, 4.24, 21.97], [3.738, 5.983, 22.253], [7.541, 2.485, 23.781], [8.989, 5.988, 22.266], [1.15, 4.237, 23.36], [8.48, 5.965, 16.673], [5.154, 0.727, 21.775], [6.48, 9.56, 19.697], [5.103, 5.976, 23.732], [5.058, 7.831, 19.664], [2.05, 1.96, 16.675], [0.144, 7.46, 19.657], [2.846, 5.644, 18.593], [5.099, 2.484, 23.729], [9.354, 7.934, 15.304], [9.43, 7.563, 17.99], [1.156, 7.738, 23.37], [1.151, 0.737, 23.364], [1.424, 0.932, 19.224], [3.74, 9.484, 22.258], [7.546, 5.981, 23.791], [8.984, 2.489, 22.256], [4.348, 6.988, 17.837], [10.356, 9.496, 23.751], [3.735, 2.484, 22.252], [0.476, 9.828, 16.891], [6.865, 7.179, 18.986], [9.363, 9.379, 19.934], [7.801, 2.998, 18.101], [1.911, 8.214, 14.882], [6.396, 4.233, 23.358], [0.326, 1.12, 16.051], [8.993, 9.489, 22.27], [2.625, 7.736, 21.975], [5.209, 0.77, 19.662], [1.599, 7.31, 18.103], [1.302, 5.867, 20.038], [3.285, 6.422, 12.61], [5.684, 10.433, 12.624], [6.873, 2.163, 16.53], [10.116, 1.796, 12.339], [9.294, 4.439, 18.034], [4.345, 2.436, 15.956], [5.448, 5.84, 16.814], [2.079, 9.529, 13.684], [0.152, 5.824, 16.048], [4.648, 8.491, 14.207], [7.82, 8.654, 18.764], [2.634, 2.139, 18.609], [1.683, 3.755, 18.811], [9.261, 6.554, 11.863], [9.42, 4.009, 12.472], [4.606, 6.72, 13.785], [0.66, 0.137, 14.087], [5.798, 0.238, 15.195], [8.817, 0.375, 15.02], [4.272, 1.271, 17.878], [2.943, 9.582, 12.035], [8.392, 4.94, 15.035], [7.369, 0.467, 16.09]]}, "structure_after_r2SCAN": {"cell_angstrom": [10.5, 10.5, 29.0], "elements": "O Si O O O O O O Si Si O O O Si O O O Si O O Si O O O Si Si O Si Si Si Si O O O O O O Si Si O Si O Si O O O O O Si Si O O O Si O O O Si O O Si O Si O O Si Si O O O O O Hf O O O Hf O O O O O O O O O Hf O Hf O O O O O O O Hf O O O O O Hf O Hf O O O Hf O Hf Hf Hf O O O Hf O Hf Hf O O O Hf Hf O Hf O Hf O O Hf O O O Hf O Hf Hf Hf O Hf O O O O O Pm O Pm Ti Ti O O Ti Ti O O O Ti O O O O O O Ti", "tags": "11000011000111110101000110110001100010001001010111000100100101010110100021211122221122221212212211122111121222221212111121122122212211111212211111111111111111111111111", "positions_angstrom": [[1.256, 6.609, 10.964], [0.731, 1.219, 9.283], [7.84, 9.416, 5.675], [8.157, 5.403, 7.464], [1.144, 0.239, 5.922], [3.814, 4.537, 5.662], [7.534, 8.692, 13.035], [6.526, 1.087, 9.815], [5.002, 1.686, 6.197], [2.759, 5.348, 6.625], [5.724, 2.92, 5.451], [3.44, 1.738, 11.403], [4.298, 10.227, 9.749], [3.164, 0.202, 10.81], [7.325, 4.717, 11.296], [5.988, 6.434, 12.567], [7.448, 3.324, 8.973], [10.501, 7.558, 11.344], [1.737, 1.59, 8.044], [2.659, 4.302, 11.052], [8.158, 5.497, 5.837], [0.932, 2.723, 5.724], [3.029, 6.828, 6.043], [9.358, 4.953, 9.812], [7.087, 9.834, 11.969], [9.995, 9.21, 8.727], [6.699, 9.218, 10.5], [8.881, 5.086, 11.355], [6.322, 9.556, 6.241], [4.019, 7.942, 6.659], [8.679, 4.283, 8.515], [5.253, 5.777, 10.05], [9.93, 8.462, 10.142], [1.177, 5.092, 6.524], [6.14, 9.698, 7.859], [0.122, 8.522, 5.679], [8.428, 0.275, 12.078], [4.744, 5.787, 8.521], [5.435, 4.437, 5.906], [9.903, 0.354, 8.777], [5.841, 5.252, 11.488], [5.652, 0.36, 5.581], [0.051, 3.935, 6.302], [4.952, 4.004, 12.12], [9.838, 3.474, 7.696], [4.835, 3.19, 9.756], [8.956, 8.503, 7.715], [1.682, 0.211, 10.172], [2.148, 5.613, 11.908], [6.101, 2.451, 9.068], [4.578, 7.365, 8.096], [5.369, 8.294, 5.827], [9.338, 4.465, 5.348], [4.912, 10.166, 13.94], [8.583, 6.984, 5.437], [2.973, 9.179, 6.568], [0.232, 2.315, 10.318], [1.333, 9.26, 6.526], [5.412, 1.902, 7.743], [1.344, 5.149, 13.205], [9.041, 8.372, 6.093], [3.465, 0.396, 14.232], [1.845, 1.586, 6.424], [3.88, 6.184, 19.985], [5.596, 4.886, 7.468], [3.91, 3.262, 11.083], [5.894, 10.131, 9.41], [3.397, 1.702, 6.014], [0.305, 8.587, 12.577], [3.217, 5.222, 8.208], [0.969, 8.95, 8.082], [6.674, 5.241, 5.207], [6.317, 7.774, 23.204], [3.901, 4.311, 17.314], [10.273, 6.035, 23.578], [6.8, 4.775, 17.352], [10.39, 4.403, 19.54], [9.287, 1.567, 17.461], [2.215, 9.532, 23.625], [5.02, 9.523, 23.574], [2.533, 4.276, 21.801], [10.314, 4.287, 21.614], [3.896, 9.524, 19.917], [3.666, 2.272, 19.95], [2.215, 6.026, 23.619], [7.789, 0.777, 21.813], [6.315, 0.775, 23.201], [7.461, 9.528, 23.63], [9.246, 9.257, 13.769], [10.32, 0.778, 21.617], [9.245, 6.08, 20.007], [10.265, 2.539, 23.568], [2.539, 0.776, 21.81], [6.694, 6.974, 16.104], [5.07, 7.768, 21.616], [7.792, 7.781, 21.82], [0.609, 7.939, 16.281], [9.266, 2.622, 19.892], [10.49, 2.77, 14.638], [5.063, 4.273, 21.608], [2.209, 2.531, 23.62], [7.499, 9.735, 17.141], [9.961, 0.83, 19.311], [6.672, 2.024, 19.252], [10.301, 4.695, 14.377], [10.322, 7.792, 21.625], [4.627, 5.552, 15.006], [7.786, 4.282, 21.808], [3.653, 6.026, 22.091], [7.456, 2.528, 23.619], [8.904, 6.031, 22.104], [1.066, 4.28, 23.197], [8.451, 6.032, 16.546], [5.068, 0.77, 21.613], [6.402, 9.614, 19.517], [5.018, 6.019, 23.57], [4.988, 7.872, 19.502], [2.04, 2.003, 16.509], [0.077, 7.5, 19.518], [2.786, 5.684, 18.424], [5.014, 2.526, 23.566], [9.355, 7.967, 15.191], [9.381, 7.617, 17.849], [1.071, 7.781, 23.208], [1.066, 0.78, 23.202], [1.316, 1.037, 19.033], [3.655, 9.527, 22.096], [7.461, 6.024, 23.628], [8.899, 2.532, 22.094], [4.295, 7.021, 17.682], [10.271, 9.539, 23.588], [3.65, 2.527, 22.09], [0.416, 9.898, 16.754], [6.804, 7.232, 18.842], [9.284, 9.431, 19.783], [7.73, 3.081, 18.002], [1.937, 8.317, 14.816], [6.311, 4.276, 23.196], [0.284, 1.193, 15.942], [8.908, 9.532, 22.108], [2.54, 7.779, 21.812], [5.132, 0.809, 19.51], [1.575, 7.42, 18.006], [1.235, 5.904, 19.866], [3.37, 6.517, 12.467], [5.708, 10.528, 12.562], [6.804, 2.278, 16.422], [10.027, 1.857, 12.344], [9.265, 4.482, 17.872], [4.304, 2.404, 15.867], [5.409, 5.879, 16.667], [2.076, 9.627, 13.614], [0.2, 5.886, 15.98], [4.701, 8.59, 14.151], [7.756, 8.711, 18.611], [2.582, 2.212, 18.436], [1.628, 3.818, 18.63], [9.289, 6.58, 11.854], [9.508, 4.058, 12.425], [4.653, 6.817, 13.69], [0.647, 0.256, 13.942], [5.797, 0.366, 15.117], [8.814, 0.464, 14.896], [4.207, 1.262, 17.744], [3.003, 9.625, 12.013], [8.432, 5.009, 14.918], [7.385, 0.597, 15.994]]}, "notes_on_the_results": {"known_limit": "Where our DFT code holds a lanthanide's 4f shell in the core, it uses pslibrary's PAW files with an added f projector. That projector was set by agreement with VASP, so a repeat in VASP isn't wholly independent. "}, "run_times": ["melt and quench of 2 cells with the learned potential PET-MAD, 64 runs (167 atoms): 2,032 to 8,424 s each on 4 vCPUs (AMD EPYC, Intel Xeon).", "r²SCAN relaxation in our DFT code, 128 runs (167 atoms): 123 to 1,285 s each on 16 vCPUs (AMD EPYC, Intel Xeon).", "HSE06 single point in our DFT code, 4 runs (167 atoms): 502 to 1,219 s each on 16 vCPUs (AMD EPYC, Intel Xeon)."]}